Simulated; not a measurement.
{"formula": "Bi25FeO39", "space_group": "P1", "property": "relaxed structure and formation energy", "method": {"name": "r²SCAN+U (U = 2.5 eV on Fe)", "program": "dft", "known_error": "On oxides and halides with a U in our tests, it missed measured formation enthalpies by 0.03 eV per atom and volumes by 1% on average. Its competing phases and elements may have used any of our builds. Put on one zero, their energies agreed within 0.13 meV per atom in nine of ten, but about one magnetic run in fifty ended in another state."}, "notes": ["A learned potential took the relaxation's first steps, and DFT finished it. No distortion of lower symmetry was looked for, except any that an order of spins or orbitals brings, so the crystal may be unstable against one.", "The values with spin–orbit coupling rest on a further run, with no atom moved and the spins started along c. All the others leave it out. In our tests on four compounds of Pb, formation energies lay 0.12 eV per atom below measured enthalpies on average without the coupling, and 0.03 below with it.", "The hull is built from a list of measured and predicted phases of these elements, in the same method. Most of those were relaxed by a learned potential and then loosely by DFT, which in a few left the potential's cell as it was.", "The energies of the metals with a U, and of O₂, F₂ and Cl₂, each have a shift that is fitted to measured formation enthalpies.", "A label such as Bi1 counts that element's sites, in the structure's order.", "The formation energy is relative to rhombohedral Bi, Fe's fitted energy and O₂'s fitted energy.", "In our tests on oxides, the gap in r²SCAN with a U missed measured ones by 0.5 eV on average, and was about as often too wide as too narrow.", "With spin–orbit coupling a gap in r²SCAN+U is usually too narrow, so it needn't be nearer the real one than the gap without.", "r²SCAN+U can choose the wrong magnetic order, or give one to a crystal that really has none."], "caution": "Some of these results are doubtful; see the notes after them.", "values": {"formation_energy_eV_per_atom": -1.38, "energy_above_hull_meV_per_atom": 5, "band_gap_eV": 2.69, "density_g_per_cm3": 9.12, "volume_Å3_per_atom": 16.54, "magnetic_order": "ferromagnetic", "kind_of_order_is_decided_in_this_method": false, "net_moment_μB_per_formula_unit": 5.0, "formation_energy_with_spin_orbit_eV_per_atom": -1.218, "band_gap_with_spin_orbit_eV": 2.47, "dimensions_of_bonding": 3, "is_polar": true, "nearest_neighbours_Å": {"Fe–O": 1.88, "Bi–O": 2.06}, "neighbours": {"Bi1, Bi3, Bi10, Bi11, Bi15 and Bi20": "5 O at 2.07 to 2.80 Å [more O from 3.11 Å]", "Bi2, Bi4, Bi5, Bi9 and Bi23": "5 O (3 at 2.07 to 2.26 and 2 at 2.54 to 2.77 Å) [more O from 3.09 Å]", "Bi6, Bi8 and Bi22": "4 O at 2.07 to 2.44 Å [BiO₄, all to one side, with angles of 75 to 163°]", "Bi7": "3 O (1 at 2.06, 1 at 2.07 and 1 at 2.09 Å) [BiO₃ trigonal pyramid]", "Bi12, Bi14, Bi17, Bi19, Bi21 and Bi25": "5 O (4 at 2.07 to 2.47 and 1 at 2.74 to 2.87 Å) [more O from 3.07 Å]", "Bi13 and Bi24": "5 O (3 at 2.06 to 2.26 and 2 at 2.54 to 2.63 Å) [more O from 3.08 Å]", "Bi16": "6 O (3 at 2.08 to 2.22 and 3 at 2.62 to 3.02 Å) [1 more O at 3.17 Å]", "Bi18": "5 O at 2.07 to 2.68 Å [1 more O at 3.17 Å]", "Fe": "4 O (1 at 1.88, 2 at 1.90 and 1 at 1.91 Å) [FeO₄ tetrahedron]", "O1, O7, O25 and O34": "3 Bi (1 at 2.07 to 2.08 and 2 at 2.33 to 2.47 Å)", "O2, O3, O5, O9, O11, O12, O18, O22, O28, O33 and O38": "3 Bi (2 at 2.07 to 2.26 and 1 at 2.60 to 2.79 Å, the nearest two 119 to 126° apart)", "O4 and O10": "4 Bi (1 at 2.07 to 2.09 and 3 at 2.42 to 2.80 Å)", "O6, O27 and O32": "3 Bi at 2.07 to 2.53 Å", "O8, O16, O35, O36 and O37": "3 Bi at 2.16 to 2.30 Å", "O13, O20 and O26": "3 Bi (2 at 2.07 to 2.19 and 1 at 2.74 to 2.84 Å, the nearest two 121 to 124° apart)", "O14": "3 Bi (1 at 2.07, 1 at 2.25 and 1 at 2.57 Å, the nearest two 118° apart)", "O15, O17 and O29": "3 Bi at 2.16 to 2.27 Å", "O19": "4 Bi (1 at 2.06 and 3 at 2.42 to 2.87 Å)", "O21": "4 Bi (3 at 2.08 to 2.53 and 1 at 3.02 Å)", "O23, O24, O30 and O39": "1 Fe at 1.88 to 1.91 Å and 3 Bi at 2.30 to 2.77 Å", "O31": "3 Bi (1 at 2.06, 1 at 2.37 and 1 at 2.54 Å)"}, "shortest_distances_of_other_pairs_Å": {"Bi–Bi": 3.54, "Bi–Fe": 3.56}, "lowest_mixture_of_other_formulas": [{"formula": "Bi2O3", "space_group": "P2_1/c", "share_of_atoms": 0.962, "formation_energy_eV_per_atom": -1.373, "structure_is_from": "the Materials Project"}, {"formula": "Fe2O3", "space_group": "R-3c", "share_of_atoms": 0.038, "formation_energy_eV_per_atom": -1.703, "structure_is_from": "the Materials Project"}], "energy_above_that_mixture_meV_per_atom": 5}, "measured": ["Measured on Bi25FeO39 (I23): formation enthalpy -7701 kJ/mol (298.15 K, solution calorimetry).", "Measured on Bi25FeO39 (I23): formation enthalpy -7701 kJ/mol, or -1.228 eV/atom (298.15 K, solution calorimetry)."], "structure": {"cell": {"a": 8.887, "b": 8.921, "c": 14.414, "alpha": 90.49, "beta": 90.36, "gamma": 109.79}, "sites": [["Bi", "1a", 0, 0, 0], ["Bi", "1a", -0.01, 0.3261, 0.5183], ["Bi", "1a", 0.0308, 0.6729, 0.6738], ["Bi", "1a", 0.0937, 0.623, 0.9246], ["Bi", "1a", 0.1634, 0.8282, 0.1888], ["Bi", "1a", 0.2047, 0.1939, 0.3291], ["Bi", "1a", 0.2453, 0.0738, 0.5764], ["Bi", "1a", 0.2569, 0.7327, 0.4355], ["Bi", "1a", 0.2846, 0.4204, 0.7581], ["Bi", "1a", 0.3454, 0.046, 0.8391], ["Bi", "1a", 0.3504, 0.3796, 0.0089], ["Bi", "1a", 0.4433, 0.5926, 0.2379], ["Bi", "1a", 0.49, 0.828, 0.6708], ["Bi", "1a", 0.4946, 0.4812, 0.5019], ["Bi", "1a", 0.5026, 0.8368, 0.0179], ["Bi", "1a", 0.541, 0.185, 0.1676], ["Bi", "1a", 0.5926, 0.12, 0.4165], ["Bi", "1a", 0.6538, 0.3269, 0.6891], ["Bi", "1a", 0.7099, 0.6761, 0.851], ["Bi", "1a", 0.7538, 0.2558, 0.9381], ["Bi", "1a", 0.798, 0.929, 0.2475], ["Bi", "1a", 0.8203, 0.866, 0.51], ["Bi", "1a", 0.843, 0.5467, 0.3376], ["Bi", "1a", 0.9153, 0.0823, 0.7454], ["Bi", "1a", 0.9971, 0.359, 0.1577], ["Fe", "1a", 0.7666, 0.6034, 0.0903], ["O", "1a", 0.0087, 0.1048, 0.2117], ["O", "1a", 0.0164, 0.6071, 0.4571], ["O", "1a", 0.0899, 0.316, 0.033], ["O", "1a", 0.1557, 1.0016, 0.7071], ["O", "1a", 0.1839, 0.6657, 0.7817], ["O", "1a", 0.1971, 0.1483, 0.9043], ["O", "1a", 0.2109, 0.6628, 0.2732], ["O", "1a", 0.2584, 0.7218, 0.5933], ["O", "1a", 0.2652, 0.8315, 0.9737], ["O", "1a", 0.2743, 0.3145, 0.593], ["O", "1a", 0.293, 0.3559, 0.2216], ["O", "1a", 0.3096, 0.0343, 0.2795], ["O", "1a", 0.3198, 0.5276, 0.4203], ["O", "1a", 0.3323, 0.5265, 0.9018], ["O", "1a", 0.3862, 0.6044, 0.0928], ["O", "1a", 0.4486, 0.2848, 0.4048], ["O", "1a", 0.4567, 0.2937, 0.7885], ["O", "1a", 0.4763, 0.9263, 0.1482], ["O", "1a", 0.4805, 0.0977, 0.6043], ["O", "1a", 0.4895, 0.5904, 0.7091], ["O", "1a", 0.5197, 0.1104, 0.9624], ["O", "1a", 0.5748, 0.8015, 0.5374], ["O", "1a", 0.651, 0.5063, 0.1972], ["O", "1a", 0.663, 0.502, 0.9809], ["O", "1a", 0.69, 0.6428, 0.4049], ["O", "1a", 0.6877, 0.1816, 0.2803], ["O", "1a", 0.702, 0.1604, 0.7724], ["O", "1a", 0.7574, 0.3284, 0.4715], ["O", "1a", 0.7688, 0.2242, 0.0928], ["O", "1a", 0.7829, 0.8214, 0.0948], ["O", "1a", 0.7698, 0.8494, 0.7226], ["O", "1a", 0.8127, 0.529, 0.7836], ["O", "1a", 0.825, 0.0414, 0.9188], ["O", "1a", 0.8197, 0.0204, 0.4035], ["O", "1a", 0.8832, 0.098, 0.5926], ["O", "1a", 0.9568, 0.7928, 0.9043], ["O", "1a", 0.9577, 0.7945, 0.2856], ["O", "1a", 0.9657, 0.419, 0.6476], ["O", "1a", 0.9758, 0.5903, 0.099]], "relaxed_in": "r²SCAN+U (U = 2.5 eV on Fe)", "before_relaxation": {"source": "a calculated one from the Materials Project", "space_group": "P1", "cell": {"a": 8.97, "b": 8.971, "c": 14.612, "alpha": 90.18, "beta": 90.08, "gamma": 109.57}, "sites": [["Bi", "1a", 0, 0, 0], ["Bi", "1a", 0.0004, 0.3334, 0.5229], ["Bi", "1a", 0.0395, 0.6796, 0.6795], ["Bi", "1a", 0.0972, 0.6239, 0.9311], ["Bi", "1a", 0.1675, 0.8289, 0.1881], ["Bi", "1a", 0.2037, 0.1889, 0.3333], ["Bi", "1a", 0.2489, 0.0784, 0.5787], ["Bi", "1a", 0.2586, 0.739, 0.4352], ["Bi", "1a", 0.2896, 0.4257, 0.7609], ["Bi", "1a", 0.3493, 0.0414, 0.8428], ["Bi", "1a", 0.3563, 0.375, 0.01], ["Bi", "1a", 0.4389, 0.5905, 0.2409], ["Bi", "1a", 0.4975, 0.8341, 0.6698], ["Bi", "1a", 0.5008, 0.4874, 0.5016], ["Bi", "1a", 0.5086, 0.8348, 0.0242], ["Bi", "1a", 0.5456, 0.1869, 0.1737], ["Bi", "1a", 0.5992, 0.1235, 0.424], ["Bi", "1a", 0.66, 0.3317, 0.6902], ["Bi", "1a", 0.7107, 0.6783, 0.8505], ["Bi", "1a", 0.7525, 0.2599, 0.9411], ["Bi", "1a", 0.7962, 0.9286, 0.2532], ["Bi", "1a", 0.8322, 0.8666, 0.5112], ["Bi", "1a", 0.8458, 0.5439, 0.3381], ["Bi", "1a", 0.9197, 0.0855, 0.7495], ["Bi", "1a", 0.9995, 0.3514, 0.1592], ["Fe", "1a", 0.767, 0.6004, 0.0937], ["O", "1a", 0.0106, 0.1044, 0.2143], ["O", "1a", 0.0182, 0.6128, 0.4601], ["O", "1a", 0.0891, 0.304, 0.0335], ["O", "1a", 0.1603, 0.9936, 0.7096], ["O", "1a", 0.1949, 0.6658, 0.7852], ["O", "1a", 0.1982, 0.1474, 0.9062], ["O", "1a", 0.212, 0.6586, 0.2744], ["O", "1a", 0.2646, 0.7284, 0.5931], ["O", "1a", 0.2678, 0.8365, 0.9769], ["O", "1a", 0.2725, 0.3215, 0.5949], ["O", "1a", 0.2863, 0.3522, 0.2231], ["O", "1a", 0.3105, 0.0277, 0.2852], ["O", "1a", 0.327, 0.5335, 0.4171], ["O", "1a", 0.3409, 0.5286, 0.9042], ["O", "1a", 0.3843, 0.5992, 0.0942], ["O", "1a", 0.4503, 0.2831, 0.4068], ["O", "1a", 0.458, 0.2902, 0.7879], ["O", "1a", 0.4707, 0.9202, 0.1545], ["O", "1a", 0.4896, 0.1017, 0.5988], ["O", "1a", 0.5008, 0.595, 0.7124], ["O", "1a", 0.5178, 0.1118, 0.9663], ["O", "1a", 0.583, 0.8014, 0.5367], ["O", "1a", 0.6562, 0.4954, 0.2016], ["O", "1a", 0.6618, 0.4928, 0.986], ["O", "1a", 0.6934, 0.6467, 0.4049], ["O", "1a", 0.6964, 0.1756, 0.2833], ["O", "1a", 0.7043, 0.1591, 0.7737], ["O", "1a", 0.7637, 0.3371, 0.4741], ["O", "1a", 0.7684, 0.2177, 0.0942], ["O", "1a", 0.7687, 0.8154, 0.0969], ["O", "1a", 0.773, 0.8495, 0.7252], ["O", "1a", 0.816, 0.528, 0.7852], ["O", "1a", 0.8268, 0.0405, 0.915], ["O", "1a", 0.8359, 0.0251, 0.4043], ["O", "1a", 0.8958, 0.0976, 0.5932], ["O", "1a", 0.959, 0.7902, 0.9044], ["O", "1a", 0.9588, 0.7913, 0.2847], ["O", "1a", 0.9676, 0.4186, 0.6532], ["O", "1a", 0.9807, 0.5949, 0.097]]}}, "notes_on_the_results": {"notes": ["Through its 3 to 6 O, each Bi shares edges with 0 to 3 Bi, and corners with 6 to 10 Bi (Bi–O–Bi 98 to 143°) and 0 to 1 Fe. Through its 4 O, Fe shares corners with 12 Bi.", "No other structure of this formula was found to lie lower.", "The magnetic order is undecided, since the lowest states are too close to rank with confidence. The spins lie 8.9 Å or more apart and hardly couple, so they would be paramagnetic at all but the lowest temperatures.", "Occupations of the d shells' natural orbitals, out of 1 for each spin, with U = 2.5 eV on Fe: Fe, majority 1.00 × 2, 0.99 × 3 and minority 0.22 × 2, 0.21, 0.13, 0.12.", "Whether the band gap is direct is left open, since the calculated cell is nearly 2 copies of a smaller one, whose bands it folds together.", "Its band edges weren't searched for again with spin–orbit coupling, so its gap with that may be too wide."]}, "run_times": {"relaxation_and_ground_state": ["The learned potential PET-OMat, first guess at the structure, which DFT may not use (65 atoms): 18 s on 4 vCPUs (AMD EPYC).", "r²SCAN+U single point, 3 runs (65 atoms, spin-polarised): from 43 s (12 k-points) to 4.3 min (48 k-points) on 16 vCPUs (AMD EPYC), summing to 5.8 min.", "r²SCAN+U relaxation (65 atoms, 12 k-points, spin-polarised, 9 steps): 9 s on one H100 GPU.", "r²SCAN+U single point, 17 runs: from 27 s (65 atoms, 12 k-points, light settings) to 8.3 min (130 atoms, 24 k-points, spin-polarised) on 16 vCPUs (AMD EPYC), summing to 26 min.", "r²SCAN+U single point with band energies, 2 runs (65 atoms, 48 k-points, spin-polarised): 5.0 min (bands at 30 k-points) and 6.0 min (bands at 62 k-points) on 16 vCPUs (AMD EPYC).", "r²SCAN+U single point with band energies (65 atoms, 8 k-points, bands at 15 k-points, spin-polarised): 60 s on 16 vCPUs (AMD EPYC).", "r²SCAN+U+SOC single point with band energies (65 atoms, 8 k-points, bands at 15 k-points): 46 min on 32 vCPUs (Intel Xeon).", "Together these used 37 vCPU-hours and 9 s of an H100."]}}